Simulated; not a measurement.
{"material": "amorphous SiO₂/largely crystalline HfO₂ with an oxide layer of 75% Tc and 25% Be", "family": "dipole layers between amorphous silica and largely crystalline hafnia", "design": {"dopant": "Be", "codopant": "Tc", "share": 75}, "added_cations_1e14_per_cm2": {"Be": 1.81, "Tc": 5.44}, "method": "Learned potentials made this structure. NEP89 quenched the two films, and PET-MAD relaxed them, and then, with every mass set to 25 u, melted the middle of the stack at 5000 K, held it at 3200 K for 4.5 ps, cooled it to 1400 K in 9 ps and then to 100 K, and relaxed it. r²SCAN at 500 eV (PAW, Γ point, dipole correction) then relaxed it for up to 12 steps, towards 0.12 eV/Å. Atoms tagged 0 stayed where the potentials put them, and those tagged 2 moved as one body. The undoped stacks' and crystalline oxides' values were calculated beforehand in the DFT code, with the same PAW files. A threshold shift is the vacuum step of a blank, which is the same stack with a layer of HfO₂, less this stack's. In trials with Tc alone, no chain of bonds joined the silica to the hafnia in 8 of 11 cells. The shift of such a cell is that of two separate faces with the oxide between them, and not of a bonded gate stack.", "check_against_measurements": "This method missed its check: for six elements, differences between mean shifts were 0.32 V off, where 0.25 was allowed and predicting no change gives 0.44. That supports a large change's direction, and not its size. The other quantities are unchecked. No measured shift was compared for Be. No measured shift was compared for Tc.", "limits": "There is no silicon channel, gate metal or fixed charge, and the layer was put at the interface by hand. The potentials have no explicit long-range electrostatics. PET-MAD's energies favour large dipoles more than r²SCAN's do, so it probably exaggerates differences between layers. The slab's free faces can set its gap. The melt's height is fixed by an assumed volume for each oxide, which the added thickness mostly repeats.", "note": "This is one small glass. Its step scatters from glass to glass by 0.6 to 1.2 V, depending on the layer, so only the mean of many is a prediction. A state's shares are as the DFT code divides it among the atoms, and another division would give other shares.", "zero_of_the_shifts": "The blank only adds HfO₂ to HfO₂, which should shift nothing, yet its vacuum step lies 0.26 ± 0.05 V from that of the stack with no layer, for an unknown cause. So the zero of these shifts is unsure by about that much, and those from the blank were mostly more negative than the measured ones.", "r2SCAN": {"vacuum_step_hafnia_less_silica_eV": -1.48, "slab_gap_eV": 0.307, "highest_filled_state_shares": {"O": 0.35, "Si": 0.0, "Hf": 0.04, "Tc": 0.61, "Be": 0.0}, "lowest_empty_state_shares": {"O": 0.49, "Si": 0.0, "Hf": 0.03, "Tc": 0.48, "Be": 0.0}, "threshold_shift_V": 0.31, "largest_force_left_eV_per_angstrom": 0.109, "dopants": {"Be": {"effective_coordination_number": 2.81, "oxygen_bond_angstrom": 1.541, "share_of_its_oxygens_on_Si": 0.17, "share_of_its_oxygens_on_Hf": 0.67}, "Tc": {"effective_coordination_number": 4.15, "oxygen_bond_angstrom": 1.761, "share_of_its_oxygens_on_Si": 0.14, "share_of_its_oxygens_on_Hf": 0.39}}, "Si_O_Si_bridges": 45, "oxygens_on_one_Si": 6, "O_O_bonds": 1}, "structure_from_the_learned_potentials": {"cell_angstrom": [10.5, 10.5, 31.0], "elements": "O O O O O Si Si O O O O O O O Si O O Si O O O Si Si Si Si O O Si O O O Si O Si O O O O O O O Si O O O Si O Si O O Si Si O O Si O Si O O Si Si O O O Si O Si O O Si O Si Hf Hf Hf Hf Hf O O O O Hf O O Hf O Hf Hf Hf O O O O Hf O Hf O O O O O O O O O O O O O O O Hf Hf O Hf O Hf O O O Hf O Hf O O O O Hf O Hf O Hf Hf Hf O O O O O O O O O Hf O Tc O O O O O O Tc O O O O O O O Tc O O O O Tc O O O Be O Tc O Tc Be", "tags": "1110111100111110000111101000101100000110110110000100000100101100011000012121212121222121221112221112222122112112122122121111221111112122122122111111111111111111111111111111111", "positions_angstrom": [[1.619, 8.702, 12.547], [10.289, 6.851, 11.645], [2.203, 4.631, 9.958], [6.349, 4.383, 5.701], [6.783, 8.906, 9.302], [1.348, 7.303, 11.736], [1.904, 4.6, 11.556], [2.011, 7.521, 10.258], [3.03, 7.819, 6.054], [0.044, 4.913, 8.432], [0.045, 0.428, 9.704], [3.067, 3.599, 12.063], [8.037, 0.523, 10.302], [6.135, 6.955, 11.94], [2.967, 9.565, 12.159], [4.617, 9.996, 6.222], [5.6, 1.878, 5.708], [1.66, 4.864, 8.488], [2.139, 3.711, 7.456], [2.164, 6.02, 12.306], [7.686, 8.9, 11.89], [4.6, 3.256, 11.59], [2.466, 8.812, 9.389], [7.954, 4.515, 5.966], [6.769, 4.932, 10.163], [3.749, 8.804, 8.403], [10.024, 2.492, 7.387], [2.183, 3.877, 5.835], [6.784, 3.402, 9.481], [4.959, 3.397, 7.781], [4.828, 2.928, 19.803], [9.526, 5.404, 11.866], [3.728, 3.622, 5.405], [8.817, 10.15, 6.102], [9.662, 0.844, 5.37], [1.021, 2.878, 5.24], [1.15, 9.013, 8.4], [5.149, 2.357, 12.834], [6.499, 6.243, 9.165], [2.187, 6.271, 7.893], [8.287, 5.165, 10.782], [4.899, 0.844, 13.38], [5.723, 0.973, 8.18], [9.287, 8.678, 9.881], [2.836, 9.905, 10.559], [6.803, 7.678, 8.253], [1.872, 5.429, 5.426], [10.202, 9.527, 8.884], [5.679, 7.827, 7.084], [3.33, 0.374, 13.041], [5.149, 3.364, 6.153], [10.038, 2.383, 5.76], [9.385, 9.998, 7.603], [8.171, 4.303, 7.581], [5.798, 0.552, 6.598], [8.884, 5.333, 13.307], [9.48, 3.697, 8.329], [8.848, 3.365, 5.22], [9.809, 1.557, 11.949], [4.233, 8.568, 6.889], [7.899, 9.392, 10.382], [9.346, 2.856, 9.722], [7.244, 10.468, 6.219], [8.555, 5.945, 5.449], [9.135, 7.288, 6.168], [5.551, 4.571, 11.271], [5.554, 2.452, 8.946], [8.223, 7.359, 7.527], [0.26, 7.228, 6.346], [1.817, 6.752, 6.382], [8.934, 8.699, 5.367], [9.425, 1.384, 10.351], [0.883, 1.418, 25.344], [4.896, 5.066, 21.552], [3.477, 3.168, 24.259], [10.168, 1.432, 21.555], [8.726, 6.668, 24.236], [4.057, 3.214, 22.148], [2.361, 4.917, 23.964], [6.635, 6.536, 18.682], [7.606, 4.919, 23.951], [4.75, 7.241, 18.196], [4.848, 3.172, 25.733], [7.29, 10.162, 25.769], [6.142, 1.416, 25.355], [10.442, 7.814, 17.569], [3.478, 6.67, 24.257], [2.163, 6.379, 19.946], [8.724, 10.168, 24.235], [2.034, 3.166, 25.78], [1.481, 5.574, 21.55], [6.227, 6.883, 21.73], [9.102, 1.11, 19.952], [6.143, 4.918, 25.353], [10.092, 3.168, 25.711], [0.887, 4.916, 25.346], [9.278, 5.206, 19.975], [6.764, 4.55, 21.007], [10.147, 3.141, 17.927], [4.887, 1.424, 23.774], [4.888, 8.418, 23.772], [7.291, 6.668, 25.767], [2.033, 6.668, 25.773], [6.485, 3.118, 17.748], [7.607, 8.417, 23.948], [10.135, 1.421, 23.754], [0.741, 2.997, 21.185], [6.112, 10.001, 21.78], [10.135, 8.422, 23.756], [4.995, 8.466, 20.024], [6.546, 0.083, 18.571], [6.144, 8.416, 25.351], [2.288, 9.663, 20.143], [7.291, 3.169, 25.769], [0.886, 8.419, 25.344], [1.083, 8.008, 20.606], [3.476, 10.171, 24.256], [4.847, 10.171, 25.728], [0.405, 4.796, 15.988], [2.032, 10.169, 25.777], [5.52, 0.027, 16.847], [9.114, 6.684, 22.1], [7.759, 6.437, 20.367], [2.94, 8.04, 18.925], [10.094, 6.669, 25.71], [4.847, 6.67, 25.732], [4.058, 5.687, 19.814], [9.955, 8.55, 21.643], [3.768, 0.602, 17.563], [4.813, 1.38, 21.6], [1.105, 5.494, 18.536], [6.595, 5.009, 17.036], [8.724, 3.169, 24.236], [10.274, 4.67, 21.614], [2.359, 1.42, 23.961], [10.135, 4.916, 23.758], [0.067, 2.059, 14.656], [2.362, 8.422, 23.963], [4.885, 4.923, 23.773], [3.789, 6.88, 22.118], [10.091, 10.174, 25.71], [7.606, 1.418, 23.958], [0.867, 10.307, 21.429], [7.556, 10.468, 20.247], [8.675, 5.412, 17.378], [6.018, 8.442, 12.706], [8.773, 3.123, 22.096], [0.926, 9.671, 15.797], [8.424, 8.461, 20.251], [8.07, 2.906, 13.864], [2.562, 3.138, 18.168], [8.618, 0.237, 14.199], [3.838, 2.165, 18.577], [3.429, 0.963, 20.034], [0.295, 4.305, 11.731], [6.702, 1.787, 21.103], [6.958, 4.908, 15.196], [5.329, 2.403, 17.348], [8.862, 10.212, 22.157], [4.773, 5.718, 16.992], [9.272, 1.679, 13.682], [4.162, 8.468, 12.462], [5.151, 8.648, 16.91], [9.107, 10.182, 17.177], [4.573, 2.325, 10.231], [10.294, 4.758, 17.541], [5.814, 10.353, 12.448], [1.111, 10.23, 18.606], [6.343, 8.222, 14.321], [7.923, 4.574, 14.128], [3.633, 9.952, 22.006], [0.14, 9.472, 17.271], [5.309, 0.645, 14.928], [5.029, 8.42, 21.738], [7.421, 3.157, 21.278]]}, "structure_after_r2SCAN": {"cell_angstrom": [10.5, 10.5, 31.0], "elements": "O O O O O Si Si O O O O O O O Si O O Si O O O Si Si Si Si O O Si O O O Si O Si O O O O O O O Si O O O Si O Si O O Si Si O O Si O Si O O Si Si O O O Si O Si O O Si O Si Hf Hf Hf Hf Hf O O O O Hf O O Hf O Hf Hf Hf O O O O Hf O Hf O O O O O O O O O O O O O O O Hf Hf O Hf O Hf O O O Hf O Hf O O O O Hf O Hf O Hf Hf Hf O O O O O O O O O Hf O Tc O O O O O O Tc O O O O O O O Tc O O O O Tc O O O Be O Tc O Tc Be", "tags": "1110111100111110000111101000101100000110110110000100000100101100011000012121212121222121221112221112222122112112122122121111221111112122122122111111111111111111111111111111111", "positions_angstrom": [[1.576, 8.723, 12.532], [10.234, 6.869, 11.655], [2.175, 4.647, 9.968], [6.349, 4.383, 5.701], [6.782, 8.916, 9.284], [1.292, 7.32, 11.733], [1.845, 4.62, 11.562], [1.976, 7.528, 10.263], [3.03, 7.819, 6.054], [0.044, 4.913, 8.432], [0.037, 0.431, 9.715], [3.013, 3.617, 12.055], [8.03, 0.52, 10.306], [6.121, 6.913, 12.085], [2.923, 9.572, 12.132], [4.617, 9.996, 6.222], [5.6, 1.878, 5.708], [1.66, 4.864, 8.488], [2.139, 3.711, 7.456], [2.104, 6.039, 12.312], [7.624, 8.864, 11.862], [4.53, 3.301, 11.523], [2.458, 8.803, 9.38], [7.954, 4.515, 5.966], [6.733, 4.938, 10.133], [3.749, 8.804, 8.403], [10.024, 2.492, 7.387], [2.183, 3.877, 5.835], [6.766, 3.388, 9.492], [4.959, 3.397, 7.781], [4.018, 3.41, 19.342], [9.453, 5.428, 11.867], [3.728, 3.622, 5.405], [8.817, 10.15, 6.102], [9.662, 0.844, 5.37], [1.021, 2.878, 5.24], [1.15, 9.013, 8.4], [5.138, 2.397, 12.724], [6.477, 6.258, 9.153], [2.187, 6.271, 7.893], [8.246, 5.179, 10.751], [4.859, 0.897, 13.26], [5.723, 0.973, 8.18], [9.285, 8.684, 9.886], [2.821, 9.904, 10.537], [6.803, 7.678, 8.253], [1.872, 5.429, 5.426], [10.202, 9.527, 8.884], [5.679, 7.827, 7.084], [3.296, 0.406, 12.964], [5.149, 3.364, 6.153], [10.038, 2.383, 5.76], [9.385, 9.998, 7.603], [8.171, 4.303, 7.581], [5.798, 0.552, 6.598], [8.751, 5.352, 13.279], [9.48, 3.697, 8.329], [8.848, 3.365, 5.22], [9.757, 1.629, 11.952], [4.233, 8.568, 6.889], [7.891, 9.391, 10.373], [9.326, 2.861, 9.716], [7.244, 10.468, 6.219], [8.555, 5.945, 5.449], [9.135, 7.288, 6.168], [5.467, 4.618, 11.189], [5.536, 2.446, 8.941], [8.223, 7.359, 7.527], [0.26, 7.228, 6.346], [1.817, 6.752, 6.382], [8.934, 8.699, 5.367], [9.411, 1.391, 10.349], [0.144, 1.649, 25.15], [4.158, 5.293, 21.329], [2.739, 3.4, 24.065], [9.442, 1.651, 21.38], [7.987, 6.899, 24.041], [3.375, 3.429, 21.89], [1.622, 5.148, 23.769], [6.011, 6.717, 18.448], [6.868, 5.15, 23.757], [4.134, 7.46, 18.018], [4.11, 3.404, 25.538], [6.552, 10.394, 25.575], [5.404, 1.648, 25.161], [9.728, 8.334, 17.507], [2.74, 6.901, 24.062], [1.43, 6.661, 19.65], [7.985, 10.399, 24.04], [1.296, 3.397, 25.586], [0.796, 5.785, 21.23], [5.468, 7.029, 21.547], [8.372, 1.291, 19.795], [5.404, 5.149, 25.158], [9.354, 3.399, 25.516], [0.148, 5.147, 25.152], [8.583, 5.433, 19.791], [6.025, 4.767, 20.792], [9.414, 3.315, 17.949], [4.149, 1.656, 23.579], [4.15, 8.65, 23.578], [6.553, 6.899, 25.572], [1.295, 6.9, 25.578], [5.736, 3.448, 17.478], [6.868, 8.649, 23.754], [9.396, 1.653, 23.56], [0.046, 3.206, 21.071], [5.352, 10.295, 21.659], [9.397, 8.653, 23.562], [4.636, 8.766, 19.81], [5.965, 0.35, 18.388], [5.406, 8.647, 25.156], [1.611, 9.894, 20.06], [6.552, 3.4, 25.574], [0.148, 8.65, 25.149], [0.35, 8.258, 20.368], [2.737, 10.402, 24.061], [4.108, 10.402, 25.533], [-0.285, 4.65, 15.779], [1.294, 10.4, 25.582], [4.973, 0.278, 16.713], [8.404, 6.899, 21.914], [7.041, 6.632, 20.194], [2.343, 8.346, 18.815], [9.355, 6.9, 25.516], [4.108, 6.901, 25.538], [3.344, 5.984, 19.579], [9.231, 8.773, 21.448], [3.124, 0.921, 17.224], [4.118, 1.552, 21.474], [0.416, 5.784, 18.174], [5.994, 5.293, 16.708], [7.986, 3.4, 24.042], [9.587, 4.896, 21.426], [1.621, 1.652, 23.766], [9.397, 5.148, 23.564], [-0.097, 2.035, 14.679], [1.624, 8.653, 23.768], [4.147, 5.154, 23.579], [3.051, 7.125, 21.924], [9.352, 10.405, 25.515], [6.868, 1.649, 23.763], [0.139, 10.518, 21.297], [6.822, 10.664, 20.136], [8.085, 5.629, 17.131], [5.959, 8.463, 12.705], [8.031, 3.349, 21.888], [0.567, 9.938, 15.719], [7.696, 8.672, 20.097], [7.925, 2.957, 13.832], [1.785, 3.284, 17.867], [8.455, 0.258, 14.052], [3.109, 2.383, 18.324], [2.836, 1.202, 19.808], [0.233, 4.34, 11.736], [5.916, 2.06, 20.84], [6.548, 5.005, 14.918], [4.664, 2.642, 17.078], [8.128, 10.43, 21.978], [4.193, 6.049, 16.677], [9.128, 1.73, 13.654], [4.116, 8.469, 12.462], [4.512, 8.926, 16.789], [8.713, 10.808, 16.852], [4.498, 2.351, 10.181], [9.633, 4.85, 17.332], [5.776, 10.369, 12.376], [0.568, 10.65, 18.493], [6.265, 8.361, 14.336], [7.679, 4.631, 14.022], [2.889, 10.189, 21.812], [-0.369, 9.931, 17.117], [5.236, 0.78, 14.81], [4.297, 8.609, 21.482], [6.695, 3.389, 21.043]]}, "run_times": ["melt and quench of 2 cells with the learned potential PET-MAD, 64 runs (175 atoms): 2,237 to 7,540 s each on 4 vCPUs (AMD EPYC, Intel Xeon).", "r²SCAN relaxation, 126 runs (175 atoms): 213 to 1,659 s each on 16 vCPUs (AMD EPYC, Intel Xeon).", "HSE06 single point, 3 runs (175 atoms): 982 to 1,616 s each on 16 vCPUs (AMD EPYC, Intel Xeon)."]}